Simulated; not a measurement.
{"formula": "Ti5Ir4Ga", "space_group": "P4/mmm", "property": "electric field gradients and quadrupole couplings", "method": {"name": "r²SCAN", "program": "our DFT code", "known_error": "In our tests on 74 crystals, none a known magnet or with a U, 83 quadrupole couplings lay typically 10% from the measured ones, but small ones can be far off, and in four salts with nearly degenerate d orbitals Fe's Mössbauer splittings were mostly 1.6 to 3 times too large."}, "notes": ["The gradients are for atoms at rest. Vzz is the tensor's principal value of largest size. A coupling is the size of eQVzz/h, for the isotope's tabulated quadrupole moment Q (Stone, IAEA, INDC(NDS)-0833, 2021). A site's number counts its element's sites in the structure's order. The gradients are calculated with harder PAW data than usual, which can change the gradients at elements other than Ir by about a tenth.", "Spin–orbit coupling is left out, which can move the gradients at and beside Ir. In our tests it moved some heavy elements' by next to nothing, and Bi's in Bi₂Se₃ by over half.", "The gradients are those of the magnetic state, whose order, uneven filling of the orbitals or slight distortion can give a site a gradient or an asymmetry that the structure's symmetry forbids. Where it makes a site's atoms differ, the largest is given. An NQR line leaves out the hyperfine field of that order, which would split it."], "caution": "Some of these results are doubtful; see the notes after them.", "structure": {"cell": {"a": 3.238, "c": 14.353}, "sites": [["Ti", "1a", 0, 0, 0], ["Ti", "2g", 0, 0, 0.1984], ["Ti", "2g", 0, 0, 0.397], ["Ir", "2h", 0.5, 0.5, 0.1005], ["Ir", "2h", 0.5, 0.5, 0.3013], ["Ga", "1d", 0.5, 0.5, 0.5]], "relaxed_in": "r²SCAN", "starting_structure": "a calculated one from the Alexandria database"}, "values": {"sites": {"Ti1": {"Vzz_1e21_V_per_m2": 0.12, "asymmetry": 0.0, "isotope": "49Ti", "quadrupole_coupling_size_MHz": 0.732, "highest_NQR_line_MHz": 0.157}, "Ti2": {"Vzz_1e21_V_per_m2": -0.06, "asymmetry": 0.0, "isotope": "49Ti", "quadrupole_coupling_size_MHz": 0.385, "highest_NQR_line_MHz": 0.082}, "Ti3": {"Vzz_1e21_V_per_m2": -2.09, "asymmetry": 0.0, "isotope": "49Ti", "quadrupole_coupling_size_MHz": 12.5, "highest_NQR_line_MHz": 2.67}, "Ga": {"Vzz_1e21_V_per_m2": -1.53, "asymmetry": 0.0, "isotope": "69Ga", "quadrupole_coupling_size_MHz": 6.32, "highest_NQR_line_MHz": 3.16}}}, "ground_state": {"method": "r²SCAN", "program": "our DFT code", "energy_above_hull_meV_per_atom": 99, "magnetic_order": "ferromagnetic", "kind_of_order_is_decided_in_this_method": false}, "notes_on_the_results": {"notes": ["By Löwdin's projections, Ir1's d orbitals hold 8.03 electrons, and dxy + dx²−y² − (dxz + dyz)/2 − dz² is +0.07, with z along the axis of Vzz; Ir2's d orbitals hold 8.02 electrons, and dxy + dx²−y² − (dxz + dyz)/2 − dz² is +0.05, with z along the axis of Vzz. These counts move charge from anions to cations, so they compare only between sites with like neighbours, and to about 0.03 electron. A positive imbalance makes Vzz more positive, but uneven p orbitals, which aren't counted, often outweigh it.", "The gradient at Ir1 and Ir2 is less sure than the known error says. In our repeats of gradients over 0.3 × 10²¹ V/m² that passed our other checks, our DFT code's and VASP's sizes differed by over a quarter at 17 of 48 sites of Ni and 12 of 44 of Ir, against 4% of all others.", "At Ti1, Ti2, Ti3 and Ga, a coarser mesh of k-points may change the gradient by up to a quarter, or by 0.04 × 10²¹ V/m² where it is small.", "The remaining notes are on the crystal's structure and ground state.", "The magnetic order is undecided, since the lowest states are too close to rank with confidence. DFT often gives a metal weak moments that the real one lacks, so this one's may not be real."]}, "run_times": {"this_property": ["Our DFT code, r²SCAN single point with electric field gradients, 2 runs (10 atoms, spin-polarised, 800 eV cutoff): 4.0 min (1,176 k-points) and 6.9 min (2,592 k-points) on 16 vCPUs (Intel Xeon).", "Our DFT code, r²SCAN single point (10 atoms, 576 k-points, spin-polarised): 4.2 min on 4 vCPUs (Intel Xeon).", "Together these used 3.2 vCPU-hours."]}}